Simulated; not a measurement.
{"formula": "WFe2Pt", "space_group": "I-4m2", "property": "orbital make-up of the electronic states", "method": {"name": "r²SCAN, with Löwdin's projections of the states", "program": "our DFT code", "known_error": "In our tests on 61 crystals, our DFT code and VASP agreed within 0.05 eV on a centre and 1 point on a share nine times in ten, but another choice of orbitals often changes a share by 10 to 60% of itself, and typically moves a centre by 0.1 eV, or by 0.3 for an early metal's d and 0.7 for a metal's p."}, "notes": ["Our DFT code projects the states on free atoms' orbitals, made orthogonal by Löwdin's method, and our own script averages over energy, so counts and shares are approximate.", "A shell's centre is the mean energy of the middle 80% of its filled states, over all its element's atoms, and its marks are the means around their 10% and 90% points. Its count includes its share of the bonds, so a formally empty shell has one too.", "Energies are from the Fermi level, and states are counted down to −12 eV, or −17 for W 5d. A shell may have gaps between its marks, so its centre is a mean and needn't be a level. Weight in a distant band can pull a mark far out, and the centre too.", "Densities of states are of both spins, and are converged to about 5%, except beside narrow peaks and in dips. Those at the Fermi level are averaged over about 0.1 eV, so beside a steep edge they take in its tail.", "The rest of the states lies in shells that aren't named, such as most elements' outer s, or in no orbital, as between the atoms. Most metals' empty p shells aren't projected on, so their neighbours' counts and shares take in part of that weight.", "These states are calculated without spin–orbit coupling, which would split Pt 5d and W 5d.", "The remaining notes are on the crystal's structure and ground state.", "r²SCAN puts the magnetic metals Cr, Fe and Co too low in energy beside many of their compounds, so one that has been made can seem unstable, most of all where that element is among its competing phases.", "r²SCAN can give a metal moments that are too large, or that the real one lacks, and can choose the wrong order."], "structure": {"cell": {"a": 3.723, "c": 7.785}, "sites": [["W", "2a", 0, 0, 0], ["Fe", "2b", 0, 0, 0.5], ["Fe", "2c", 0, 0.5, 0.25], ["Pt", "2d", 0, 0.5, 0.75]], "relaxed_in": "r²SCAN", "starting_structure": "a calculated one from the Alexandria database"}, "values": {"filled_shells": {"W 5d": {"electrons_per_atom": 5.0, "centre_eV": -3.37, "lower_mark_eV": -6.2, "upper_mark_eV": -0.9}, "Fe 3d": {"electrons_per_atom": 6.7, "centre_eV": -2.74, "lower_mark_eV": -5.2, "upper_mark_eV": -0.8}, "Pt 5d": {"electrons_per_atom": 8.8, "centre_eV": -4.74, "lower_mark_eV": -6.3, "upper_mark_eV": -1.9}}, "states_at_the_fermi_level_per_eV_per_atom": 0.57, "mean_states_per_eV_per_atom_in_ranges_from_the_fermi_level": {"−1.5 to 0 eV": 0.8, "−0.3 to 0 eV": 0.62, "0 to 0.3 eV": 0.61, "0 to 1.5 eV": 0.91}, "shares_at_the_fermi_level_percent": {"Fe 3d": 51, "W 5d": 33, "Pt 5d": 7, "the rest": 9}, "states_at_the_fermi_level_per_eV_per_atom_of_its_element": {"W 5d": 0.75, "Fe 3d": 0.58, "Pt 5d": 0.17}}, "ground_state": {"method": "r²SCAN", "program": "our DFT code", "energy_above_hull_meV_per_atom": 166, "magnetic_order": "ferrimagnetic"}, "notes_on_the_results": {"notes": ["Within 1.5 eV of the Fermi level the density of states, per eV and atom and averaged over about 0.1 eV, is highest (1.17) at the lower end of that range. Within 1.5 eV of the Fermi level it is lowest (0.56) at +0.05 eV."]}, "run_times": {"this_property": ["Our DFT code, r²SCAN single point with density of states (4 atoms, 11×11×11 k-mesh, 20×20×20 k-mesh for the density of states, spin-polarised): 49 s on 16 vCPUs (AMD EPYC)."]}}